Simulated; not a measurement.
{"formula": "Mg4RhPd", "space_group": "P4/mmm", "property": "orbital make-up of the electronic states", "method": {"name": "r²SCAN, with Löwdin's projections of the states", "program": "our DFT code", "known_error": "In our tests on 61 crystals, our DFT code and VASP agreed within 0.05 eV on a centre and 1 point on a share nine times in ten, but another choice of orbitals often changes a share by 10 to 60% of itself, and typically moves a centre by 0.1 eV, or by 0.3 for an early metal's d and 0.7 for a metal's p."}, "notes": ["Our DFT code projects the states on free atoms' orbitals, made orthogonal by Löwdin's method, and our own script averages over energy, so counts and shares are approximate.", "A shell's centre is the mean energy of the middle 80% of its filled states, over all its element's atoms, and its marks are the means around their 10% and 90% points. Its count includes its share of the bonds, so a formally empty shell has one too.", "Energies are from the Fermi level, and states are counted down to −12 eV. A shell may have gaps between its marks, so its centre is a mean and needn't be a level. Weight in a distant band can pull a mark far out, and the centre too.", "Densities of states are of both spins, and are converged to about 5%, except beside narrow peaks and in dips. Those at the Fermi level are averaged over about 0.1 eV, so beside a steep edge they take in its tail."], "caution": "Some of these results are doubtful; see the notes after them.", "values": {"filled_shells": {"Rh 4d": {"electrons_per_atom": 8.9, "centre_eV": -2.1, "lower_mark_eV": -3.4, "upper_mark_eV": -1.1}, "Pd 4d": {"electrons_per_atom": 9.7, "centre_eV": -3.25, "lower_mark_eV": -4.3, "upper_mark_eV": -2.3}}, "states_at_the_fermi_level_per_eV_per_atom": 0.32, "mean_states_per_eV_per_atom_in_ranges_from_the_fermi_level": {"−1.5 to 0 eV": 0.55, "−0.3 to 0 eV": 0.34, "0 to 0.3 eV": 0.31, "0 to 1.5 eV": 0.32}, "shares_at_the_fermi_level_percent": {"Rh 4d": 14, "Pd 4d": 9, "the rest": 77}, "states_at_the_fermi_level_per_eV_per_atom_of_its_element": {"Rh 4d": 0.28, "Pd 4d": 0.16}}, "structure": {"cell": {"a": 3.189, "c": 10.238}, "sites": [["Mg", "2g", 0, 0, 0.3512], ["Mg", "2h", 0.5, 0.5, 0.1402], ["Rh", "1a", 0, 0, 0], ["Pd", "1d", 0.5, 0.5, 0.5]], "relaxed_in": "r²SCAN", "starting_structure": "a calculated one from the Alexandria database"}, "ground_state": {"method": "r²SCAN", "program": "our DFT code", "energy_above_hull_meV_per_atom": 8, "magnetic_order": "none"}, "notes_on_the_results": {"notes": ["Within 1.5 eV of the Fermi level the density of states, per eV and atom and averaged over about 0.1 eV, is highest (1.03) at the lower end of that range. Within 1.5 eV of the Fermi level it is lowest (0.27) at +0.50 eV.", "The rest of the states lies in shells that aren't named, such as most elements' outer s, or in no orbital, as between the atoms. At the Fermi level it is so large that the named shells are a poor description. Most metals' empty p shells aren't projected on, so their neighbours' counts and shares take in part of that weight."]}, "run_times": {"this_property": ["Our DFT code, r²SCAN single point with density of states (6 atoms, 484 k-points, 3,087-point k-mesh for the density of states): 22 s on 4 vCPUs (AMD EPYC)."]}}